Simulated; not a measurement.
{"formula": "La2CuZn", "space_group": "P4/mmm", "property": "orbital make-up of the electronic states", "method": {"name": "r²SCAN, with Löwdin's projections of the states", "program": "our DFT code", "known_error": "In our tests on 61 crystals, our DFT code and VASP agreed within 0.05 eV on a centre and 1 point on a share nine times in ten, but another choice of orbitals often changes a share by 10 to 60% of itself, and typically moves a centre by 0.1 eV, or by 0.3 for an early metal's d and 0.7 for a metal's p."}, "notes": ["Our DFT code projects the states on free atoms' orbitals, made orthogonal by Löwdin's method, and our own script averages over energy, so counts and shares are approximate.", "A shell's centre is the mean energy of the middle 80% of its filled states, over all its element's atoms, and its marks are the means around their 10% and 90% points. Its count includes its share of the bonds, so a formally empty shell has one too.", "In our tests against measurement (in arXiv:1505.05245 and arXiv:2007.11150), r²SCAN put the d states of Zn and Cd 1.6 to 3.2 eV too high.", "Energies are from the Fermi level, and states are counted down to −12 eV, or −17 for La 5d and Zn 3d. A shell may have gaps between its marks, so its centre is a mean and needn't be a level. Weight in a distant band can pull a mark far out, and the centre too.", "Densities of states are of both spins, and are converged to about 5%, except beside narrow peaks and in dips. Those at the Fermi level are averaged over about 0.1 eV, so beside a steep edge they take in its tail.", "The rest of the states lies in shells that aren't named, such as most elements' outer s, or in no orbital, as between the atoms. Most metals' empty p shells aren't projected on, so their neighbours' counts and shares take in part of that weight.", "The d shell of La is wide enough to take in part of the neighbours' states, so its weight in the filled states and at the Fermi level can be too high.", "The f shell of La is empty in the free atom, so its count is mixed in from other states, and its weight in the filled states and at the Fermi level depends much on the projection."], "caution": "The crystal's structure or ground state is in some doubt; see the notes after the results.", "structure": {"cell": {"a": 3.707, "c": 7.389}, "sites": [["La", "2g", 0, 0, 0.2408], ["Cu", "1c", 0.5, 0.5, 0], ["Zn", "1d", 0.5, 0.5, 0.5]], "relaxed_in": "r²SCAN", "starting_structure": "a calculated one from the Alexandria database"}, "values": {"filled_shells": {"La 5d": {"electrons_per_atom": 2.5, "centre_eV": -1.73, "lower_mark_eV": -4.1, "upper_mark_eV": -0.2}, "La 4f": {"electrons_per_atom": 0.2, "centre_eV": -1.19, "lower_mark_eV": -3.4, "upper_mark_eV": -0.2}, "Cu 3d": {"electrons_per_atom": 9.7, "centre_eV": -3.02, "lower_mark_eV": -3.3, "upper_mark_eV": -2.7}, "Zn 3d": {"electrons_per_atom": 9.9, "centre_eV": -7.21, "lower_mark_eV": -7.3, "upper_mark_eV": -7.1}}, "states_at_the_fermi_level_per_eV_per_atom": 1.05, "mean_states_per_eV_per_atom_in_ranges_from_the_fermi_level": {"−1.5 to 0 eV": 0.74, "−0.3 to 0 eV": 0.72, "0 to 0.3 eV": 1.09, "0 to 1.5 eV": 1.09}, "shares_at_the_fermi_level_percent": {"La 5d": 76, "La 4f": 6, "Cu 3d": 5, "Zn 3d": 1, "the rest": 13}, "states_at_the_fermi_level_per_eV_per_atom_of_its_element": {"La 5d": 1.59, "La 4f": 0.12, "Cu 3d": 0.2, "Zn 3d": 0.027}}, "ground_state": {"method": "r²SCAN", "program": "our DFT code", "energy_above_hull_meV_per_atom": 32, "magnetic_order": "none"}, "notes_on_the_results": {"notes": ["Within 1.5 eV of the Fermi level the density of states, per eV and atom and averaged over about 0.1 eV, is highest (1.86) at +1.40 eV. Within 1.5 eV of the Fermi level it is lowest (0.38) at the lower end of that range.", "The remaining notes are on the crystal's structure and ground state.", "Learned potentials relaxed some other structures of this formula and put them higher, and DFT didn't calculate them, so one may still be lower."]}, "run_times": {"this_property": ["Our DFT code, r²SCAN single point with density of states (4 atoms, 500 k-points, 2,916-point k-mesh for the density of states): 24 s on 4 vCPUs (AMD EPYC)."]}}